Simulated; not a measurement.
{"formula": "Ag3ZnAl2", "space_group": "Pmmn", "property": "plasma frequency and Fermi velocity", "method": {"name": "r²SCAN", "program": "The DFT code and BoltzTraP2 26.3.1", "known_error": "In our tests on 28 metals, its plasma frequencies missed the measured ones by 13% in the median and were mostly too high, most of all in the magnets Fe and FeSn, at 1.7 and 2.6 times the measured."}, "notes": ["BoltzTraP2 interpolated the bands from 1254 irreducible k-points. The sums over the Fermi surface are at 300 K, without spin–orbit coupling. The plasma frequency is Drude's, unscreened. All electrons are taken to have one mean free path λ, which isn't calculated. Correlations that make electrons heavier are left out."], "structure": {"origin_choice": 2, "cell": {"a": 4.666, "b": 8.711, "c": 4.749}, "sites": [["Ag", "2a", 0.25, 0.25, 0.095], ["Ag", "4e", 0.25, 0.5819, 0.1025], ["Zn", "2b", 0.25, 0.75, 0.5947], ["Al", "4e", 0.25, 0.0846, 0.5894]], "relaxed_in": "r²SCAN", "starting_structure": "a calculated one from the Alexandria database"}, "values": {"plasma_frequency_eV": 6.73, "rms_fermi_velocity_1e5_m_per_s": 10.5, "resistivity_times_mean_free_path_1e-16_ohm_m2": 12.0, "lowest_plasma_frequency_eV": 6.36, "highest_plasma_frequency_eV": 7.1, "resistivity_times_mean_free_path_along_best_axis_1e-16_ohm_m2": 10.7, "resistivity_times_mean_free_path_along_worst_axis_1e-16_ohm_m2": 13.5}, "ground_state": {"method": "r²SCAN", "program": "dft", "energy_above_hull_meV_per_atom": 10, "magnetic_order": "none"}, "notes_on_the_results": {"notes": ["The plasma frequency is 7.10 eV along a, 6.70 along b and 6.36 along c, with a root mean square of 6.73. On their own k-mesh, these sums have 0.25 states per eV and atom at the Fermi level.", "The resistivity times λ is 10.7 × 10⁻¹⁶ Ω m² along a, 12.2 along b and 13.5 along c, with a harmonic mean of 12.0."]}, "run_times": {"this_property": ["r²SCAN single point with band energies, 8 runs (12 atoms, 216 k-points): from 8 s (bands at 80 k-points) to 22 s (bands at 627 k-points) on 16 vCPUs (AMD EPYC), summing to 2.2 min.", "BoltzTraP2, band interpolation and Boltzmann transport, 4 runs (12 atoms, 6 bands): from 14 s (80 irreducible k-points) to 20 s (472 irreducible k-points) on 4 vCPUs (AMD EPYC), summing to 67 s.", "Together these used 40 vCPU-minutes."]}}